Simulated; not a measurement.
{"formula": "CdCr2Se4", "space_group": "Fd-3m", "property": "the paramagnet's gap, local moments and mass enhancement, from its d electrons' repulsion", "method": {"name": "DFT+DMFT, starting from the crystal as relaxed in r²SCAN", "program": "w2dynamics 1.1.5; Quantum ESPRESSO 7.5; TRIQS 4.0.2", "settings": {"double_counting": "following", "bands": "pbesol", "kelvin": 600, "anion_u": true}, "run_in": "PBEsol+DMFT at 600 K", "by_quantity": ["band gap: PBEsol+DMFT at 600 K, paramagnetic"], "in_general": "Dynamical mean-field theory solves open d shells' density–density repulsion by quantum Monte Carlo, without magnetic order, spin–orbit coupling or correlations between atoms. It starts from DFT, with a fixed U lowering anions' p levels. U is from linear response (±0.5 eV), and J 70% of the atom's. Gaps are mostly within 1 eV of measurement (Fe₂O₃'s is nearly doubled), γ within about threefold. Some Mott insulators stay metallic. This calculation starts from PBEsol's bands. In our tests its gaps on r²SCAN's and PBEsol's bands differed by up to about 0.8 eV, either way. On r²SCAN's its γ was lower in 9 of 10 metals, typically by 15%, and so further below measurement in 8. On r²SCAN's bands over a third of the high-spin oxides of Mn, Fe and Co didn't settle, and so got no values. On PBEsol's, the fluoride MnF₂'s gap is 2 to 4 eV too narrow. Quantum ESPRESSO gives the bands and U. TRIQS gives the orbitals and lattice sums, and w2dynamics the Monte Carlo, which TRIQS repeats. Our own scripts run the loop, fit the self-energy, and derive gaps, masses and γ.", "caveats": ["A broad band may give none, though it holds many states. The gap is found from a self-energy that is continued from imaginary frequencies, so gaps that differ by under about 0.4 eV may differ only by noise.", "Hund's coupling, the double counting and the use of a U on anions were chosen here to suit measured gaps, masses and heat capacities, perhaps including this crystal's."]}, "notes": ["DFT+DMFT of the paramagnet at 600 K, by w2dynamics and TRIQS on Quantum ESPRESSO's PBEsol bands without spin. The p levels are lowered by a fixed U, from linear response in other compounds: 3 eV on Se. The d shells have U from linear response and J at 70% of the free atom's: 4.4 and 0.70 eV for Cr."], "structure": {"origin_choice": 2, "cell": {"a": 10.81}, "sites": [["Cd", "8a", 0.125, 0.125, 0.125], ["Cr", "16d", 0.5, 0.5, 0.5], ["Se", "32e", 0.2646, 0.2646, 0.2646]], "relaxed_in": "r²SCAN", "starting_structure": "a measured one from the Crystallography Open Database"}, "values": {"paramagnet's_state_by_DMFT_(insulator_semimetal_bad_metal_damped_metal_or_Fermi_liquid)": "insulator", "paramagnet's_gap_by_DMFT_in_eV": 1.1, "magnetic_ions'_share_of_the_states_at_the_poorer_edge_of_the_gap_by_DMFT_taken_as_0_if_there_is_no_gap_or_a_wide_band_sets_it_in_%": 39, "mass_enhancement_by_DMFT": null, "electronic_heat_capacity_coefficient_γ_by_DMFT_per_formula_unit_in_mJ/(mol_K²)": null, "paramagnet's_largest_lasting_local_moment_along_one_axis_by_DMFT_in_μB": 3.3, "largest_instantaneous_local_moment_along_one_axis_by_DMFT_in_μB": 3.45}, "notes_on_the_results": {"notes": ["The paramagnet is an insulator, with a gap of 1.1 eV, where the bands have none. In their nearest 0.5 eV, the main bodies of states are 39% Cr d on the filled side and 59% Cr d on the empty one.", "Cr's d shell holds 4.57 electrons with its share of the bonds (4.81 in the bands), and that number fluctuates by ±0.79. Electrons in each orbital, lowest level first: t₂g 1.03; t₂g 1.04 × 2; eg 0.73 × 2.", "Cr's moment is 3.45 μB at any instant, as a root mean square along one axis, and 3.25 μB of that lasts rather than being screened. Its d states peak at about −1.2 and +1.6 eV from the middle of the gap. Peaks that lie over 1 eV away are rough, and may merge. A broad band may give none, though it holds many states. The gap is found from a self-energy that is continued from imaginary frequencies, so gaps that differ by under about 0.4 eV may differ only by noise."]}, "run_times": {"this_calculation": ["Quantum ESPRESSO, DFPT@PBEsol linear-response Hubbard U with its ground state (14 atoms, 1 perturbed atom, coarse k- and q-meshes): 3.1 min on 16 vCPUs (AMD EPYC)."]}}